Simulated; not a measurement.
{"formula": "Y3Mg3PdPtCu", "space_group": "P-6", "property": "relaxed structure and formation energy", "method": {"name": "r²SCAN", "program": "dft", "known_error": "On alloys and other crystals with few anions or none in our tests, it missed measured formation enthalpies by 0.05 eV per atom and volumes by 1.5% on average. Its competing phases and elements may have used any of our builds. Put on one zero, their energies agreed within 0.13 meV per atom in nine of ten, but about one magnetic run in fifty ended in another state."}, "notes": ["A learned potential took the relaxation's first steps, and DFT finished it. No distortion of lower symmetry was looked for, except any that an order of spins or orbitals brings, so the crystal may be unstable against one.", "The values with spin–orbit coupling rest on a further run, with no atom moved. All the others leave it out.", "The hull is built from a list of measured and predicted phases of these elements, in the same method. Most of those were relaxed by a learned potential and then loosely by DFT, which in a few left the potential's cell as it was.", "In our tests the cohesive energies of 22 transition metals missed by 0.4 eV per atom on average, and a compound carries its elements' errors in proportion.", "The states at the Fermi level are averaged over about 0.1 eV.", "Our list of phases has no other structure of this formula, so none was compared."], "structure": {"cell": {"a": 7.487, "c": 3.956}, "sites": [["Y", "3j", 0.0846, 0.3389, 0], ["Mg", "3k", 0.4246, 0.3338, 0.5], ["Pd", "1b", 0, 0, 0.5], ["Pt", "1d", "1/3", "2/3", 0.5], ["Cu", "1e", "2/3", "1/3", 0]], "relaxed_in": "r²SCAN", "before_relaxation": {"source": "a calculated one from the Open Quantum Materials Database", "space_group": "P-6", "cell": {"a": 7.515, "c": 3.97}, "sites": [["Y", "3j", 0.0834, 0.3384, 0], ["Mg", "3k", 0.4225, 0.3333, 0.5], ["Pd", "1b", 0, 0, 0.5], ["Pt", "1d", "1/3", "2/3", 0.5], ["Cu", "1e", "2/3", "1/3", 0]]}}, "values": {"formation_energy_eV_per_atom": -0.641, "energy_above_hull_meV_per_atom": 0, "cohesive_energy_eV_per_atom": 4.1, "band_gap_eV": 0.0, "states_at_fermi_level_per_eV_per_atom": 0.77, "unenhanced_sommerfeld_coefficient_mJ_per_K2_per_mol_of_atoms": 1.81, "density_g_per_cm3": 6.09, "volume_Å3_per_atom": 21.33, "magnetic_order": "none", "formation_energy_with_spin_orbit_eV_per_atom": -0.637, "band_gap_with_spin_orbit_eV": 0.0, "states_at_fermi_level_with_spin_orbit_per_eV_per_atom": 0.77, "dimensions_of_bonding": 3, "is_polar": false, "nearest_neighbours_Å": {"Mg–Cu": 2.68, "Mg–Pt": 2.89, "Mg–Pd": 2.9, "Y–Pt": 2.97}, "neighbours": {"Y": "2 Pt at 2.97 Å, 2 Pd at 3.02 Å, 1 Cu at 3.11 Å and 6 Mg (2 at 3.24, 2 at 3.33 and 2 at 3.37 Å)", "Mg": "2 Cu at 2.68 Å, 1 Pt at 2.89 Å, 1 Pd at 2.90 Å, 2 Mg at 3.14 Å and 6 Y (2 at 3.24, 2 at 3.33 and 2 at 3.37 Å)", "Pd": "3 Mg at 2.90 Å and 6 Y at 3.02 Å", "Pt": "3 Mg at 2.89 Å and 6 Y at 2.97 Å", "Cu": "6 Mg at 2.68 Å and 3 Y at 3.11 Å"}, "shortest_distances_of_other_pairs_Å": {"Y–Y": 3.84, "Pd–Pd": 3.96, "Pt–Pt": 3.96, "Cu–Cu": 3.96}, "lowest_mixture_of_other_formulas": [{"formula": "Y3Mg3Pd2Cu", "space_group": "P-62m", "share_of_atoms": 0.5, "formation_energy_eV_per_atom": -0.532, "structure_is_from": "OQMD"}, {"formula": "Y3Mg3Pt2Cu", "space_group": "P-62m", "share_of_atoms": 0.5, "formation_energy_eV_per_atom": -0.747, "structure_is_from": "OQMD"}], "energy_above_that_mixture_meV_per_atom": -2}, "notes_on_the_results": {"notes": ["The formation energy is relative to hcp Y (ferromagnetic in r²SCAN, unlike the real metal; the moments lower that metal by about 40 meV per Y atom), hcp Mg, fcc Pd (ferromagnetic in r²SCAN, unlike the real metal; the moments lower that metal by about 10 meV per Pd atom), fcc Pt and fcc Cu.", "No lower state came from starting with parallel or opposed spins."]}, "run_times": {"relaxation_and_ground_state": ["The learned potential PET-MAD, first guess at the structure, which DFT may not use (9 atoms): 14 s on 4 vCPUs (AMD EPYC).", "r²SCAN single point, 12 runs (9 atoms): from 9 s (225 k-points, light settings) to 28 s (54 k-points, spin-polarised) on 4 vCPUs (AMD EPYC), summing to 3.4 min.", "r²SCAN single point, 7 runs (spin-polarised, light settings): from 10 s (9 atoms, 225 k-points) to 44 s (18 atoms, 180 k-points) on 16 vCPUs (AMD EPYC), summing to 2.7 min.", "r²SCAN relaxation, 2 runs (9 atoms): 11 s (250 k-points, 5 steps) and 25 s (588 k-points, 6 steps) on 16 vCPUs (AMD EPYC).", "r²SCAN single point with band energies (9 atoms, 270 k-points, bands at 152 k-points): 13 s on 16 vCPUs (AMD EPYC).", "r²SCAN single point with density of states (9 atoms, 128 k-points, 1,024-point k-mesh for the density of states): 18 s on 4 vCPUs (AMD EPYC).", "r²SCAN+SOC single point with density of states (9 atoms, 128 k-points, 1,024-point k-mesh for the density of states): 24 s on 16 vCPUs (AMD EPYC).", "Together these used 79 vCPU-minutes."]}}